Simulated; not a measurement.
{"formula": "TaV2", "space_group": "Fd-3m", "property": "shifts of the vibrations at Γ with pressure", "method": {"name": "harmonic modes at Γ, from force constants by perturbation theory in r²SCAN, in cells with 2% less and more volume, with the shape and atoms relaxed", "program": "The DFT code, with our own scripts for the modes and their slopes", "known_error": "In our only test on a metal, Sb, the slope was nearly twice the measured one, while in 14 insulators without moments, half of 62 measured slopes, all under 10 cm⁻¹ per GPa, were met within 0.4."}, "notes": ["A Grüneisen parameter is −d ln ν/d ln V, and a slope is that times the frequency over the bulk modulus, both at zero pressure and 0 K.", "In our tests, two codes' Grüneisen parameters differed by up to 0.15 for lines above 170 cm⁻¹, and mostly by up to 0.4 for those from 90 to 150, and none under 90 was compared. For a line near 90 cm⁻¹ that pressure softens fast, they were −5.9 and −4.4.", "The k-points can move a metal's low modes far: in our tests a denser mesh raised one by half in one metal, and made a large imaginary one real in another.", "The values leave out spin–orbit coupling.", "The remaining notes are on the crystal's structure and ground state.", "A real form can lie above another if it is made at high pressure or temperature. DFT can also misrank two forms, as r²SCAN puts rutile above anatase, and hcp Co above bcc."], "caution": "Some of these results are doubtful; see the notes after them.", "structure": {"origin_choice": 2, "cell": {"a": 7.099}, "sites": [["Ta", "8a", 0.125, 0.125, 0.125], ["V", "16d", 0.5, 0.5, 0.5]], "relaxed_in": "r²SCAN", "starting_structure": "a measured one from the Crystallography Open Database"}, "values": {"highest_mode_slope_cm-1_per_GPa": 3.2, "highest_mode_gruneisen_parameter": 1.88, "least_gruneisen_parameter_of_modes_from_50_cm-1": 1.0, "modes": [{"frequency_cm-1": 150, "symmetry": "Eu", "allowed_in": "neither Raman nor infrared", "gruneisen_parameter": 6.4, "slope_cm-1_per_GPa": 4.6, "kinetic_energy_and_motion": "V 100%"}, {"frequency_cm-1": 155, "symmetry": "T2g", "allowed_in": "Raman", "gruneisen_parameter": 1.8, "slope_cm-1_per_GPa": 1.4, "kinetic_energy_and_motion": "Ta 100%"}, {"frequency_cm-1": 173, "symmetry": "T1u", "allowed_in": "infrared", "gruneisen_parameter": 1.5, "slope_cm-1_per_GPa": 1.2, "kinetic_energy_and_motion": "V 66%, Ta 34%"}, {"frequency_cm-1": 217, "symmetry": "T2u", "allowed_in": "neither Raman nor infrared", "gruneisen_parameter": 1.0, "slope_cm-1_per_GPa": 1.1, "kinetic_energy_and_motion": "V 100%"}, {"frequency_cm-1": 277, "symmetry": "T1u", "allowed_in": "infrared", "gruneisen_parameter": 1.78, "slope_cm-1_per_GPa": 2.4, "kinetic_energy_and_motion": "V 98%"}, {"frequency_cm-1": 358, "symmetry": "A2u", "allowed_in": "neither Raman nor infrared", "gruneisen_parameter": 1.88, "slope_cm-1_per_GPa": 3.2, "kinetic_energy_and_motion": "V 100%"}], "bulk_modulus_GPa": 208}, "measured": ["Measured: bulk modulus 200 GPa (C15, at low temperatures).", "Measured: bulk modulus 194 GPa (C15, 298 K)."], "ground_state": {"method": "r²SCAN", "program": "dft", "energy_above_hull_meV_per_atom": 15, "magnetic_order": "none"}, "notes_on_the_results": {"notes": ["If it's really a metal, free electrons largely hide the infrared lines.", "A separate calculation of its harmonic spectrum, by frozen waves, found no imaginary mode at its own wavevectors.", "The remaining notes are on the crystal's structure and ground state.", "The crystal lies 15 meV per atom above another structure of this formula, one built by analogy in space group P6_3/mmc."]}, "run_times": {"this_property": ["r²SCAN relaxation in a fixed cell, 3 runs (6 atoms, 1,024 k-points, 1 step): 5 to 8 s each on 4 vCPUs, summing to 21 s.", "r²SCAN DFPT Γ-point phonons with their ground state, 3 runs (6 atoms, 1,024 k-points): 1.8 to 1.9 min each on 16 vCPUs (AMD EPYC), summing to 5.6 min.", "Together these used 92 vCPU-minutes."]}}